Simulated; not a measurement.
{"formula": "MnO", "space_group": "R-3m", "property": "the optical frequencies, with the atoms that move in each", "method": {"name": "lattice dynamics at Γ, starting from the crystal as relaxed in vdW-DF-cx", "program": "VASP 6.6.1", "run_in": "vdW-DF-cx", "as_run": ["VASP calculated the vibrations at Γ from displacements in vdW-DF-cx, for the relaxed crystal, in its magnetic order."], "in_general": "The harmonic frequencies at the zone centre of the primitive cell are calculated in the ground state's own method and magnetic order, for a metal or an insulator. They leave out the longitudinal shift, anharmonicity and the rest of the zone, so they can't show that a crystal is stable. Against 15 or more crystals' measurements, r²SCAN's and HSE06's highest frequency was typically 2 or 3% off, more if soft. Our DFT code gives the force constants, or VASP the forces on displaced atoms, from which our own scripts take them. The scripts impose the crystal's symmetry and the acoustic sum rule, and find the modes."}, "notes": ["VASP calculated the vibrations at Γ from displacements in vdW-DF-cx, for the relaxed crystal, in its magnetic order."], "values": {"lowest_optical_vibration_at_Γ_in_cm⁻¹": 109, "highest_vibration_at_Γ_without_the_longitudinal_shift_in_cm⁻¹": 282}, "structure": {"cell": {"a": 3.153, "c": 7.337}, "sites": [["Mn", "3a", 0, 0, 0], ["O", "3b", 0, 0, 0.5]], "relaxed_in": "vdW-DF-cx", "starting_structure": "a measured one from the Crystallography Open Database"}, "notes_on_the_results": {"notes": ["Optical vibrations at Γ in cm⁻¹, each with the element that has the largest share of its kinetic energy: 109 (×2, 77% O), 282 (77% O). In a polar crystal these are the transverse frequencies.", "Each element's frequency in cm⁻¹, if one of its atoms moved in every primitive cell, all in step, with the other atoms held, as a root mean square over sites and directions: Mn 88 and O 163. That leaves out the forces between an atom and its own copies, the nearest 3.0 Å away, so an atom that moved alone could be far faster. The root mean square of all the frequencies at Γ, with the three acoustic ones as zero, is 131 cm⁻¹."]}, "run_times": {"this_calculation": ["VASP, vdW-DF-cx forces in one displaced cell for Γ phonons, 2 runs (4 atoms, 500 k-points, spin-polarised): 2.1 min each on 16 vCPUs (AMD EPYC)."]}}